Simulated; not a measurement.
{"formula": "Fe2IrPt2", "space_group": "Immm", "property": "electric field gradients and quadrupole couplings", "method": {"name": "r²SCAN", "program": "dft", "known_error": "These runs use the DFT code's usual PAW data, as the ground state did."}, "notes": ["The gradients are for atoms at rest. Vzz is the tensor's principal value of largest size. A coupling is the size of eQVzz/h, for the isotope's tabulated quadrupole moment Q (Stone, IAEA, INDC(NDS)-0833, 2021).", "Spin–orbit coupling is left out, which can move the gradients at and beside Ir and Pt. In our tests it moved some heavy elements' by next to nothing, and Bi's in Bi₂Se₃ by over half.", "We haven't compared a gradient at Pt with measurement, so the known error doesn't cover it.", "The gradients are those of the magnetic state, whose order, uneven filling of the orbitals or slight distortion can give a site a gradient or an asymmetry that the structure's symmetry forbids. Where it makes a site's atoms differ, the largest is given. An NQR line leaves out the hyperfine field of that order, which would split it.", "The remaining notes are on the crystal's structure and ground state.", "r²SCAN puts the magnetic metals Cr, Fe and Co too low in energy beside many of their compounds, so one that has been made can seem unstable, most of all where that element is among its competing phases.", "r²SCAN can give a metal moments that are too large, or that the real one lacks, and can choose the wrong order."], "caution": "Some of these results are doubtful; see the notes after them.", "values": {"sites": {"Fe": {"Vzz_1e21_V_per_m2": -1.97, "asymmetry": 0.26}, "Ir": {"Vzz_1e21_V_per_m2": 13.9, "asymmetry": 0.91, "Vzz_axis": "along b", "isotope": "191Ir", "quadrupole_coupling_size_MHz": 273, "highest_NQR_line_MHz": 155}, "Pt": {"Vzz_1e21_V_per_m2": 5.1, "asymmetry": 0.35}}}, "structure": {"cell": {"a": 2.786, "b": 3.558, "c": 14.169}, "sites": [["Fe", "4i", 0, 0, 0.4027], ["Ir", "2a", 0, 0, 0], ["Pt", "4i", 0, 0, 0.1918]], "relaxed_in": "r²SCAN", "starting_structure": "a calculated one from the Alexandria database"}, "ground_state": {"method": "r²SCAN", "program": "dft", "energy_above_hull_meV_per_atom": 56, "magnetic_order": "antiferromagnetic"}, "notes_on_the_results": {"notes": ["By Löwdin's projections in the DFT code, Ir's d orbitals hold 8.12 electrons, and dxy + dx²−y² − (dxz + dyz)/2 − dz² is −0.08, with z along the axis of Vzz. These counts move charge from anions to cations, so they compare only between sites with like neighbours, and to about 0.03 electron. A positive imbalance makes Vzz more positive, but uneven p orbitals, which aren't counted, often outweigh it.", "The gradient at Pt is what is left of large parts that cancel.", "The gradient at Ir is less sure than the known error says.", "At Fe and Pt, a coarser mesh of k-points may change the gradient by up to a quarter, or by 0.04 × 10²¹ V/m² where it is small.", "Where the asymmetry is near 1, Vzz's sign and axis say little."]}, "run_times": {"this_property": ["r²SCAN single point with electric field gradients (10 atoms, 2,688 k-points, spin-polarised): 93 s on 16 vCPUs (Intel Xeon).", "r²SCAN single point with electric field gradients on a coarser k-mesh as a check (10 atoms, 1,326 k-points, spin-polarised): 38 s on 16 vCPUs (Intel Xeon).", "r²SCAN single point (10 atoms, 630 k-points, spin-polarised): 34 s on 16 vCPUs (AMD EPYC).", "Together these used 44 vCPU-minutes."]}}